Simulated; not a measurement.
{"formula": "Bi2MoO6", "space_group": "Cmce", "property": "large polarons", "method": {"name": "r²SCAN, by Fröhlich's model and Feynman's solution of it, from the band masses, the Born charges and the vibrations at Γ", "program": "dft", "known_error": "In our tests on six simple semiconductors and halides, the electrons' coupling lay within 20% of the value that follows from measurements in five (listed by Devreese, arXiv:cond-mat/0004497) and was half of it in CuCl (whose measured phonon we took from memory), and holes, edges of d or f bands and compounds of Pb, Bi or Po weren't tested."}, "notes": ["The values leave out spin–orbit coupling.", "The remaining notes are on the crystal's structure and ground state.", "A real form can lie above another if it is made at high pressure or temperature. DFT can also misrank two forms, as r²SCAN puts rutile above anatase, and hcp Co above bcc.", "The ground state's two gaps alone don't show whether spin–orbit coupling has inverted the bands."], "caution": "Some of these results are doubtful; see the notes after them.", "values": {"electron_frohlich_coupling": null, "electron_polaron_binding_meV": null, "electron_polaron_mass_m_e": null, "hole_frohlich_coupling": null, "hole_polaron_binding_meV": null, "hole_polaron_mass_m_e": null, "mean_longitudinal_polar_phonon_meV": null}, "structure": {"cell": {"a": 5.374, "b": 16.633, "c": 5.387}, "sites": [["Bi", "8f", 0, 0.1726, 0.4769], ["Mo", "4a", 0, 0, 0], ["O", "8e", 0.25, 0.2499, 0.25], ["O", "8e", 0.25, 0.4813, 0.25], ["O", "8f", 0, 0.1099, 0.0767]], "relaxed_in": "r²SCAN", "starting_structure": "a calculated one from the Materials Project"}, "ground_state": {"method": "r²SCAN", "program": "dft", "energy_above_hull_meV_per_atom": 59, "magnetic_order": "none"}, "notes_on_the_results": {"notes": ["A vibration at Γ is imaginary, at 362i cm⁻¹, so the crystal would distort. That vibration's kinetic energy is 62% O and 38% Mo. The model can't be solved with that vibration. ε∞, which doesn't depend on the vibrations, is 8.02.", "The remaining notes are on the crystal's structure and ground state.", "The crystal lies 59 meV per atom above another structure of this formula, a measured one (COD 9011351) in space group Pca2_1.", "In r²SCAN, a gap as narrow as this crystal's is often half the real one, or less."]}, "run_times": {"this_property": ["r²SCAN DFPT Γ-point phonons, permittivity and Born charges with their ground state (18 atoms, 200 k-points, 800-point k-mesh for the field's response in a reduced basis): 11 min on 16 vCPUs (AMD EPYC).", "r²SCAN single point with band energies, 2 runs (18 atoms, 120 k-points): 5 s (bands at 56 k-points) and 20 s (bands at 196 k-points) on 16 vCPUs.", "r²SCAN single point with band energies, 5 runs (18 atoms, 120 k-points): from 19 s (bands at 4 k-points) to 27 s (bands at 15 k-points) on 4 vCPUs (AMD EPYC), summing to 1.9 min.", "Together these used 3.1 vCPU-hours."]}}